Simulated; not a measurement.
{"formula": "Sr3TeO6", "space_group": "P-1", "property": "refractive index and optical absorption", "method": {"name": "r²SCAN by independent particles, moved to HSE06's gap, without excitons, local fields, phonons or spin–orbit coupling", "program": "dft", "known_error": "In our tests on 54 crystals with direct gaps over 1.2 eV, it missed the refractive index measured below the gap by 3% on average, while Abbe numbers were about a quarter too high, and absorption near the edge was often only half the measured."}, "notes": ["If p, d or f levels of Te form a band edge, spin–orbit coupling mixes them, which can brighten a weak or forbidden transition, though not one that parity forbids, and can shrink the spread between polarisations.", "The remaining notes are on the crystal's structure and ground state.", "The gap in r²SCAN is typically 20 to 30% too narrow, by our tests."], "structure": {"cell": {"a": 11.736, "b": 11.768, "c": 11.78, "alpha": 119.79, "beta": 119.68, "gamma": 90.3}, "sites": [["Sr", "2i", 0.0797, 0.3708, 0.2419], ["Sr", "2i", 0.1146, 0.3697, 0.7267], ["Sr", "2i", 0.1293, 0.9242, 0.2856], ["Sr", "2i", 0.138, 0.8669, 0.7239], ["Sr", "2i", 0.2144, 0.2685, 0.9973], ["Sr", "2i", 0.2746, 0.7337, 0.4662], ["Sr", "2i", 0.2763, 0.7787, 0.0563], ["Sr", "2i", 0.2774, 0.2802, 0.4982], ["Sr", "2i", 0.352, 0.1179, 0.7404], ["Sr", "2i", 0.3616, 0.1278, 0.2047], ["Sr", "2i", 0.3759, 0.6495, 0.7668], ["Sr", "2i", 0.3835, 0.609, 0.2235], ["Te", "1a", 0, 0, 0], ["Te", "1b", 0, 0, 0.5], ["Te", "1c", 0, 0.5, 0], ["Te", "1d", 0.5, 0, 0], ["Te", "1e", 0.5, 0.5, 0], ["Te", "1f", 0.5, 0, 0.5], ["Te", "1g", 0, 0.5, 0.5], ["Te", "1h", 0.5, 0.5, 0.5], ["O", "2i", 0.0075, 0.6795, 0.1504], ["O", "2i", 0.0816, 0.3575, 0.4569], ["O", "2i", 0.0904, 0.8693, 0.0233], ["O", "2i", 0.1026, 0.0408, 0.9301], ["O", "2i", 0.1103, 0.6082, 0.4826], ["O", "2i", 0.1125, 0.1304, 0.5087], ["O", "2i", 0.1138, 0.5762, 0.9628], ["O", "2i", 0.1153, 0.1014, 0.725], ["O", "2i", 0.1259, 0.8912, 0.4971], ["O", "2i", 0.1391, 0.6008, 0.7291], ["O", "2i", 0.1482, 0.1467, 0.2162], ["O", "2i", 0.1655, 0.5056, 0.1722], ["O", "2i", 0.3276, 0.4888, 0.4823], ["O", "2i", 0.3353, 0.8318, 0.3369], ["O", "2i", 0.3392, 0.3964, 0.958], ["O", "2i", 0.3561, 0.8995, 0.9817], ["O", "2i", 0.3789, 0.108, 0.5235], ["O", "2i", 0.3931, 0.8769, 0.7666], ["O", "2i", 0.3951, 0.4424, 0.7816], ["O", "2i", 0.3998, 0.129, 0.9891], ["O", "2i", 0.4078, 0.3796, 0.2699], ["O", "2i", 0.443, 0.6615, 0.0608], ["O", "2i", 0.4803, 0.0087, 0.332], ["O", "2i", 0.4982, 0.6653, 0.4975]], "relaxed_in": "r²SCAN", "starting_structure": "a measured one from the Crystallography Open Database"}, "values": {"refractive_index_at_long_wavelengths": 1.83, "electronic_permittivity": 3.35, "refractive_index_at_589_nm": 1.86, "birefringence_at_long_wavelengths": 0.006, "birefringence_at_589_nm": 0.006, "abbe_number": 49, "onset_of_direct_absorption_at_1_per_μm_eV": 5.67, "onset_above_band_gap_eV": 0.55, "onset_of_direct_absorption_at_10_per_μm_eV": 6.07, "direct_absorption_at_589_nm_per_μm": 0, "efficiency_of_an_ideal_solar_cell_0.5_μm_thick_by_direct_absorption_percent": 0.0}, "ground_state": {"method": "r²SCAN", "program": "dft", "energy_above_hull_meV_per_atom": 0, "magnetic_order": "none"}, "notes_on_the_results": {"notes": ["Every transition is moved up by 1.05 eV, which makes the least direct gap 5.12 eV, as in HSE06. That is also its band gap.", "The transition across r²SCAN's least direct gap, at Γ, is forbidden or nearly so: its Kane energy 2|p|²/m is under 0.01 eV. The first transition at that point whose mean Kane energy is 1 eV or more lies 0.56 eV higher.", "Direct absorption that is under 1 per μm, but can still matter in a thick piece, begins at the least direct gap of 5.12 eV.", "Some polarisation reaches 1 per μm at 5.64 eV, and at 5.75 eV all of them do, a spread of 0.11 eV. The first polarisation lies at 25° from b and the last at 31° from c, 90° apart.", "Up to 12 eV, the mean ε₂, smoothed by 0.1 eV, has peaks of 1.8 at 7.0 eV and 7.1 at 10.5 eV.", "The onsets share the error of HSE06's gap. In our tests on crystals other than halides to which it gave 4 to 6 eV, HSE06 missed 14 measured band gaps by 0.4 eV on average, nearly always too narrow, and 28 edges of absorption by as much, either way."]}, "run_times": {"this_property": ["HSE06 single point with band energies (80 atoms, 4 k-points, bands at 7 k-points): 91 s on 32 vCPUs (AMD EPYC).", "r²SCAN single point with independent-particle optics (80 atoms, 3×3×3 k-mesh, 691 bands, k·p interpolation between the k-points): 4.9 min on 16 vCPUs (AMD EPYC).", "r²SCAN single point with independent-particle optics (80 atoms, 3×3×3 k-mesh, 1 k-point for the optics, 258 empty bands): 2.2 min on 16 vCPUs (AMD EPYC).", "Together these used 2.7 vCPU-hours."]}}